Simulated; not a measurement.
{"formula": "Ir2GaAl", "space_group": "P4/mmm", "property": "phonon-limited electrical resistivity", "method": {"name": "An attempt at harmonic phonons and their coupling to the electrons by linear response in r²SCAN, without spin–orbit coupling, and then at the Boltzmann equation, whose result our own script scales to the converged plasma energy", "program": "dft", "known_error": "In our tests, several metals that have been made had an imaginary phonon in PBEsol, and of the 48 that didn't, three had one in r²SCAN."}, "notes": ["Ga and Al are ordered here on sites with like surroundings, over which a real sample may mix them at random. The resistivity is the ordered model's. Scattering by disorder is left out, and can far outweigh the phonons', so the disordered alloy's may be many times higher.", "The DFT code relaxed the crystal again in r²SCAN, where its volume is the same. Linear response gave its harmonic phonons and their coupling to the electrons, on a mesh that stands for a supercell 21 Å wide. The electrons' smearing of 0.4 eV, with which the phonons were calculated, can hide a weak charge-density wave. For the sums over the Fermi surface, the phonons and their coupling were interpolated onto a much denser mesh.", "Spin–orbit coupling is left out, which may matter with Ir."], "caution": "Some of these results are doubtful; see the notes after them.", "structure": {"cell": {"a": 3.009, "c": 6.017}, "sites": [["Ir", "2g", 0, 0, 0.2522], ["Ga", "1c", 0.5, 0.5, 0], ["Al", "1d", 0.5, 0.5, 0.5]], "relaxed_in": "r²SCAN", "starting_structure": "a calculated one from the Alexandria database"}, "values": {"resistivity_300K_microohm_cm": null}, "ground_state": {"method": "r²SCAN", "program": "dft", "energy_above_hull_meV_per_atom": 11, "magnetic_order": "none"}, "notes_on_the_results": {"notes": ["No value is given. Its phonons are real at the calculated wavevectors but come out imaginary between them, as they do in a crystal that is nearly unstable, or on a mesh that is too coarse. One such is 0.3i meV, which may be a real instability or the interpolation's fault. There were 5 runs, in which the phonons' mesh, the k-points and the Fermi surface's mesh stood for supercells of the following widths. At 12, 36 and 84 Å, some phonons came out imaginary between the calculated wavevectors, and λ was 0.18. At 15, 30 and 120 Å, the same happened. At 17, 34 and 102 Å, some phonons came out imaginary between the calculated wavevectors, and λ was 0.19. At 21, 42 and 104 Å, some phonons came out imaginary between the calculated wavevectors, and λ was 0.21. At 26, 51 and 102 Å, some phonons came out imaginary between the calculated wavevectors. No larger mesh was tried, by our limits on a calculation's memory and time. The last run that gave numbers is the one at 21, 42 and 104 Å.", "The run's numbers follow all the same. They may be far off.", "By the Boltzmann equation, phonons give a perfect crystal 8.86 μΩ cm at 300 K, as the inverse of its mean conductivity. It is 8.42 in the plane of a and b, and 9.88 along c.", "Carriers, in r²SCAN: a plasma energy of 4.62 eV, 0.23 states per eV per atom at the Fermi level, and a root mean square speed of 0.70 × 10⁶ m/s. The plasma energy is a root mean square over directions. It is 4.75 in the plane of a and b, and 4.34 along c. The density of states is averaged over much less than 0.1 eV, and a mean over that range differs from it.", "Scattering: λ = 0.21, and λ_tr = 0.17 with each collision counted by how much it turns the current. Half of λ_tr comes from phonons under 11.1 meV. The lifetime, by Drude's formula, is 25.9 fs.", "In μΩ cm, the resistivity is 1207 λ_tr over the square of the plasma energy in eV, times 0.97 for how fully 300 K excites the phonons, and times 0.96 for the rest: the current favours the states that scatter least, and the bands change within kT of the Fermi level. With only the temperature and the phonons' excitation changed, as in Ziman's formula, it rises by 0.353% per K at 300 K, and falls to 1.72 μΩ cm at 77 K, where that formula errs high. Half of the resistivity at 77 K comes from phonons under 10.0 meV.", "The mean free path, weighted by the current, is 35.5 nm. A square wire 8 nm wide along a, the best of three directions at right angles, would have 40.9 μΩ cm, if its walls scatter every electron diffusely. Wires in other directions may differ: in our two tests on cubic metals, they gave up to 7% more in NiAl, and about twice as much in ReO₃.", "By Drude's formula, the resistivity is scaled from the plasma energy on the Fermi surface's mesh to the converged one. The mean free path isn't scaled, and its change with the mesh isn't given. With an eighth of the points on the mesh for the Fermi surface, the resistivity comes out 3% lower, and changes by up to 3% along single directions, and the wire's differs by under 1%. The full mesh's density of states is within 3% of the converged one. These numbers are from the run at 21, 42 and 104 Å. The usual correction of the interpolated phonons, from a finer mesh of k-points, couldn't be had, so they are interpolated plainly, which can put λ a fifth or more off."]}, "run_times": {"this_property": ["r²SCAN single point (4 atoms, 192 k-points): 17 s on 4 vCPUs (Intel Xeon).", "r²SCAN relaxation (4 atoms, 648 k-points, 4 steps): 22 s on 4 vCPUs (Intel Xeon).", "r²SCAN relaxation (4 atoms, 3,872 k-points, 4 steps): 14 s on 16 vCPUs (Intel Xeon).", "r²SCAN DFPT electron–phonon coupling with its ground state, Boltzmann resistivity and Eliashberg equations (4 atoms, 864 k-points, 32-point q-mesh, 10,976-point fine k- and q-mesh): 8.4 min on 16 vCPUs (Intel Xeon).", "r²SCAN DFPT electron–phonon coupling with its ground state, Boltzmann resistivity and Eliashberg equations, 3 runs (4 atoms): from 5.5 min (600 k-points, 75-point q-mesh, 38,400-point fine k- and q-mesh) to 7.4 min (1,024 k-points, 128-point q-mesh, 16,000-point fine k- and q-mesh) on 60 vCPUs (Intel Xeon), summing to 19 min.", "r²SCAN DFPT electron–phonon coupling with its ground state, Boltzmann resistivity and Eliashberg equations, completed despite an imaginary phonon (4 atoms, 1,728 k-points, 216-point q-mesh, 13,824-point fine k- and q-mesh): 13 min on 60 vCPUs (Intel Xeon).", "Together these used 35 vCPU-hours."]}}